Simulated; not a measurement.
{"formula": "CaAgTeF", "space_group": "P4/nmm", "property": "spin–orbit splittings at the band edges", "method": {"name": "r²SCAN with spin–orbit coupling", "program": "dft", "known_error": "In our tests on 11 semiconductors with no atom heavier than tellurium, r²SCAN's split-off energies were typically 5% under the measured ones (in Carrier and Wei, arXiv:cond-mat/0403409), while its gaps are usually too narrow, and its spin splittings have had only one test against measurement (Sakano et al., arXiv:1205.3005)."}, "notes": ["The bands, and so the gap, were made self-consistent with spin–orbit coupling, with no atom moved.", "The crystal has an inversion, which with time reversal keeps every level twofold, so no band's spins are split.", "The remaining notes are on the crystal's structure and ground state.", "r²SCAN puts Cu's and Ag's filled d levels too high, so such a compound's gap is typically 0.6 to 1.1 eV too narrow, and can close.", "With spin–orbit coupling a gap in r²SCAN is usually too narrow, so it needn't be nearer the real one than the gap without."], "structure": {"origin_choice": 2, "cell": {"a": 4.147, "c": 9.682}, "sites": [["Ag", "2a", 0.75, 0.25, 0], ["Ca", "2c", 0.25, 0.25, 0.375], ["Te", "2c", 0.25, 0.25, 0.79], ["F", "2b", 0.75, 0.25, 0.5]], "relaxed_in": "r²SCAN", "starting_structure": "a calculated one from the Alexandria database"}, "values": {"r²SCAN_gap_without_the_coupling_eV": 1.84, "r²SCAN_gap_with_the_coupling_eV": 1.64, "valence_top_at": "Γ", "conduction_bottom_at": "Γ", "valence_spin_splitting_meV": 0, "valence_spin_splitting_coefficient_α_eV_Å": 0, "conduction_spin_splitting_meV": 0, "conduction_spin_splitting_coefficient_α_eV_Å": 0}, "ground_state": {"method": "r²SCAN", "program": "dft", "energy_above_hull_meV_per_atom": 38, "magnetic_order": "none"}, "notes_on_the_results": {"notes": ["Without the coupling, neither edge is a threefold level that lies clear of the other bands, so no split-off energy is given."]}, "run_times": {"this_property": ["r²SCAN+SOC single point with band energies (8 atoms, 64 k-points, with a search for the band edges over many further k-points): 11 s on 16 vCPUs (AMD EPYC)."]}}